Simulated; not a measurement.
{"formula": "Sc2Mg3Pd4", "space_group": "P-3m1", "property": "optical response and colour of a metal", "method": {"name": "r²SCAN", "program": "dft", "known_error": "In our tests on 21 metals, its reflectance near 633 nm missed the measured one by 4 percentage points in the median, but by 19 to 28 in copper, TiN and AuAl₂, and in an earlier test by 38 in VN."}, "notes": ["The spectrum is that of independent particles, without local fields or spin–orbit coupling. The free electrons' damping isn't calculated, but taken as 0.1 eV. The transitions between bands are smeared by 0.1 eV, and their lifetimes, which would smooth peaks and dips, are left out.", "A reflectance is a flat surface's at normal incidence, and the colour is that of its mirror reflection in daylight. They and ε are means over polarisations. The film is free-standing and has that mean ε, and the sunlight is AM1.5G. The sphere is far smaller than the wavelength, and a value for a range is a mean over photon energy. The dip is the lowest clear local minimum from 390 to 750 nm, and its place is only rough.", "The lowest plasmon is taken as the first energy at which ε₁ rises through zero with an ε₂ under 2, or under 5 if that zero is sharp. The strongest peak of energy loss can lie far higher. Over 8 eV ε₁ often grazes zero, so the plasmon can be many eV wide, and another zero could have counted. Its energy hasn't been tested against measurement."], "values": {"unscreened_plasma_energy_of_free_electrons_eV": 5.07, "least_unscreened_plasma_energy_over_polarisations_eV": 5.01, "polarisation_of_plasmon_and_onset": "none, as they are those of the mean ε", "lowest_plasmon_eV": 11.42, "interband_onset_eV": null, "reflectance_percent": {"450 nm": 39, "550 nm": 47, "633 nm": 54, "650 nm": 57}, "permittivity_at_633_nm": {"ε1": -4.5, "ε2": 8.0}, "dip_in_reflectance": {"wavelength_nm": 420, "reflectance_percent": 38}, "interband_ε2": {"0.5 eV": 92, "0.75 eV": 44, "1 eV": 20, "1.25 eV": 14, "1.5 eV": 8.9, "2 eV": 7.9, "3 eV": 9.1, "5 eV": 6.4}, "plasmonic_quality_−ε1/ε2_at_633_nm": 0.56, "colour_CIELAB": {"L*": 74, "a*": 1, "b*": 9, "C*": 9}, "sunlight_absorbed_by_an_opaque_piece_percent": 35, "daylight_through_a_10_nm_film_percent": 43, "width_of_hyperbolic_range_eV": 0.0, "absorption_of_a_small_sphere_in_water_um2_per_um3": {"400 to 700 nm": 27, "700 to 1350 nm": 5.6}, "mean_interband_ε2_from_800_to_2500_nm": 30}, "structure": {"cell": {"a": 4.55, "c": 8.694}, "sites": [["Sc", "2d", "1/3", "2/3", 0.209], ["Mg", "1a", 0, 0, 0], ["Mg", "2d", "1/3", "2/3", 0.5767], ["Pd", "2c", 0, 0, 0.3335], ["Pd", "2d", "1/3", "2/3", 0.8897]], "relaxed_in": "r²SCAN", "starting_structure": "a calculated one from the Alexandria database"}, "ground_state": {"method": "r²SCAN", "program": "dft", "energy_above_hull_meV_per_atom": 40, "magnetic_order": "none"}, "notes_on_the_results": {"notes": ["The free electrons' plasma energy is 5.07 eV (5.1 across c and 5.0 along c). The mean ε₁ first rises through zero at 2.71 eV, but with an ε₂ of 8.2 that is too damped to count as a plasmon. The lowest zero that is sharp, or has little loss, is the plasmon at 11.42 eV.", "Up to 8 eV, the mean ε₂ of the transitions between bands has a local peak of 10 at 3.2 eV. It is already over 1 at 0.3 eV, the lowest energy that is looked at, so no onset is given. A clear window, in which it stays under 1 just above the plasmon, is looked for only where the plasmon lies under 5 eV.", "The absorption of a small sphere of it in water has no strong, clear peak between 0.5 and 5 eV, but rises to 74 μm² per μm³ by 5 eV. The sphere's plasmon needs ε₁ near −3.5 and a small ε₂.", "From 2.61 eV to 2.94 eV, ε₁ is negative for one polarisation and positive for another, and that is the widest of several such stretches. But to count as hyperbolic it has to be larger in size than ε₂ in both, and no such range is 0.05 eV wide. Within that stretch it comes nearest at 2.78 eV, where ε is 0.88 + 8.8i across c and −0.80 + 7.7i along c."]}, "run_times": {"this_property": ["r²SCAN single point with independent-particle optics (9 atoms, 450 k-points, 142 bands, k·p interpolation between the k-points): 79 s on 4 vCPUs (AMD EPYC)."]}}